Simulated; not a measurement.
{"formula": "Mg2Ir3Ge", "space_group": "R-3m", "property": "Bader charges", "method": {"name": "r²SCAN, with Bader's analysis of the density", "program": "our DFT code", "known_error": "In our tests on over 100 crystals, our DFT code's and VASP's mean charges of an element differed by 0.01 e in the median, and by about 0.3 e at most, in perchlorates, where our DFT code's match a calculation with all the electrons."}, "notes": ["A Bader charge is not an oxidation state: in a salt it's usually smaller, and in an alloy it also counts how the atoms share the space.", "Our own script averages the atoms' charges, and gives any maximum of the density on a bond between two like atoms of a non-metal or metalloid to those atoms.", "Electrons between the atoms, as in an electride, count as an atom's unless the density has a maximum there.", "The values leave out spin–orbit coupling."], "values": {"mean_charges_e": {"Mg": 1.65, "Ir": -1.22, "Ge": 0.38}, "mean_basin_volumes_Å3": {"Mg": 5.8, "Ir": 23.7, "Ge": 13.6}}, "structure": {"cell": {"a": 5.374, "c": 11.55}, "sites": [["Mg", "6c", 0, 0, 0.3755], ["Ir", "9d", 0.5, 0, 0.5], ["Ge", "3a", 0, 0, 0]], "relaxed_in": "r²SCAN", "starting_structure": "a calculated one from the Alexandria database"}, "ground_state": {"method": "r²SCAN", "program": "our DFT code", "energy_above_hull_meV_per_atom": 75, "magnetic_order": "none"}, "notes_on_the_results": {"notes": ["The remaining notes are on the crystal's structure and ground state.", "The crystal lies 75 meV per atom above another structure of this formula, one from our own calculations in space group P-3m1."]}, "run_times": {"this_property": ["Our DFT code, r²SCAN single point with Bader charges (6 atoms, 10×10×10 k-mesh, spin-polarised): 63 s on 4 vCPUs (AMD EPYC)."]}}